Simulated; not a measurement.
{"formula": "In2Se", "space_group": "I4_1/amd", "property": "electric field gradients and quadrupole couplings", "method": {"name": "r²SCAN+rVV10", "program": "dft", "known_error": "In our tests on 74 crystals, 83 quadrupole couplings of various elements lay typically 10% from the measured ones, and within 25% four times in five, though small ones can be far off."}, "notes": ["The gradients are for atoms at rest. Vzz is the tensor's principal value of largest size. A coupling is the size of eQVzz/h, for the isotope's tabulated quadrupole moment Q (Stone, IAEA, INDC(NDS)-0833, 2021).", "Spin–orbit coupling is left out, which can move the gradients at and beside In. In our tests it moved some heavy elements' by next to nothing, and Bi's in Bi₂Se₃ by over half."], "caution": "Some of these results are doubtful; see the notes after them.", "structure": {"origin_choice": 2, "cell": {"a": 5.745, "c": 8.971}, "sites": [["In", "8e", 0, 0.25, 0.1969], ["Se", "4a", 0, 0.75, 0.125]], "relaxed_in": "r²SCAN+rVV10", "starting_structure": "a calculated one from the Alexandria database"}, "values": {"sites": {"In": {"Vzz_1e21_V_per_m2": -12.9, "asymmetry": 0.16, "Vzz_axis": "at right angles to c", "isotope": "115In", "quadrupole_coupling_size_MHz": 242, "highest_NQR_line_MHz": 40.2}, "Se": {"Vzz_1e21_V_per_m2": 6.92, "asymmetry": 0.0}}}, "ground_state": {"method": "r²SCAN+rVV10", "program": "dft", "energy_above_hull_meV_per_atom": 59, "magnetic_order": "none"}, "notes_on_the_results": {"notes": ["By Löwdin's projections, In's p orbital along the axis of Vzz holds 0.68 electrons, and the two across it 0.48 each on average. These counts move charge from anions to cations, so they compare only between sites with like neighbours, and to about 0.03 electron. In our tests an imbalance of under 0.2 electron followed the gradient poorly.", "At Se, a coarser mesh of k-points may change the gradient by up to a quarter, or by 0.04 × 10²¹ V/m² where it is small.", "The remaining notes are on the crystal's structure and ground state.", "The crystal's relaxation moved far from the starting structure.", "The crystal's relaxation began in space group Pnma with 12 atoms in the primitive cell, and ended within 0.03 Å of the higher symmetry of space group I4_1/amd.", "Another structure of this formula, one from Alexandria in space group P-3m1, lies 10 meV per atom below the crystal."]}, "run_times": {"this_property": ["r²SCAN+rVV10 single point with electric field gradients (6 atoms, 14×14×14 k-mesh): 10 s on 16 vCPUs (AMD EPYC).", "r²SCAN+rVV10 single point with electric field gradients (6 atoms, 11×11×11 k-mesh): 27 s on 4 vCPUs (Intel Xeon).", "r²SCAN+rVV10 single point (6 atoms, 600 k-points): 23 s on 4 vCPUs (Intel Xeon).", "Together these used 6.0 vCPU-minutes."]}}